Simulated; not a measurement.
{"formula": "BaNiTiS3", "space_group": "Cmcm", "property": "relaxed structure and formation energy", "method": {"name": "r²SCAN", "program": "dft", "known_error": "On magnetic metals in our tests, it missed measured formation enthalpies by 0.08 eV per atom and volumes by 2% on average. Its competing phases and elements may have used any of our builds. Put on one zero, their energies agreed within 0.13 meV per atom in nine of ten, but about one magnetic run in fifty ended in another state."}, "notes": ["A learned potential took the relaxation's first steps, and DFT finished it. No distortion of lower symmetry was looked for, except any that an order of spins or orbitals brings, so the crystal may be unstable against one.", "The hull is built from a list of measured and predicted phases of these elements, in the same method. Most of those were relaxed by a learned potential and then loosely by DFT, which in a few left the potential's cell as it was.", "In our tests the cohesive energies of 22 transition metals missed by 0.4 eV per atom on average, and a compound carries its elements' errors in proportion.", "The states at the Fermi level are averaged over about 0.1 eV.", "A label such as S1 counts that element's sites, in the structure's order.", "Our list of phases has no other structure of this formula, so none was compared."], "caution": "Some of these results are doubtful; see the notes after them.", "structure": {"cell": {"a": 3.689, "b": 13.489, "c": 9.383}, "sites": [["Ba", "4c", 0, 0.257, 0.25], ["Ni", "4c", 0, 0.5325, 0.25], ["Ti", "4a", 0, 0, 0], ["S", "4c", 0, 0.9403, 0.25], ["S", "8f", 0, 0.3773, 0.5521]], "relaxed_in": "r²SCAN", "before_relaxation": {"source": "a calculated one from the Alexandria database", "space_group": "Cmcm", "cell": {"a": 3.71, "b": 13.569, "c": 9.415}, "sites": [["Ba", "4c", 0, 0.2551, 0.25], ["Ni", "4c", 0, 0.5317, 0.25], ["Ti", "4a", 0, 0, 0], ["S", "4c", 0, 0.9391, 0.25], ["S", "8f", 0, 0.3779, 0.5514]]}}, "values": {"formation_energy_eV_per_atom": -1.596, "energy_above_hull_meV_per_atom": 39, "cohesive_energy_eV_per_atom": 4.97, "band_gap_eV": 0.0, "states_at_fermi_level_per_eV_per_atom": 0.23, "unenhanced_sommerfeld_coefficient_mJ_per_K2_per_mol_of_atoms": 0.55, "density_g_per_cm3": 4.84, "volume_Å3_per_atom": 19.45, "magnetic_order": "ferrimagnetic", "kind_of_order_is_decided_in_this_method": false, "net_moment_μB_per_formula_unit": 0.1, "dimensions_of_bonding": 3, "is_polar": false, "nearest_neighbours_Å": {"Ni–S": 2.22, "Ti–S": 2.48, "Ba–S": 3.08}, "neighbours": {"Ba": "8 S (2 at 3.08, 4 at 3.18 and 2 at 3.27 Å)", "Ni": "4 S at 2.22 Å and 4 Ti at 3.02 Å [NiS₄ tetrahedron]", "Ti": "6 S (2 at 2.48 and 4 at 2.53 Å) and 4 Ni at 3.02 Å [TiS₆ octahedron, angles 86 to 94°]", "S1": "2 Ni at 2.22 Å (112° apart), 2 Ti at 2.48 Å and 2 Ba at 3.08 Å", "S2": "1 Ni at 2.22 Å, 2 Ti at 2.53 Å and 3 Ba (2 at 3.18 and 1 at 3.27 Å)"}, "shortest_distances_of_other_pairs_Å": {"Ba–Ni": 3.55, "Ba–Ba": 3.69, "Ni–Ni": 3.69, "Ti–Ti": 3.69}, "lowest_mixture_of_other_formulas": [{"formula": "Ba2TiS4", "space_group": "Pnma", "share_of_atoms": 0.583, "formation_energy_eV_per_atom": -2.123, "structure_is_from": "the Materials Project"}, {"formula": "NiTiS2", "space_group": "Pnma", "share_of_atoms": 0.333, "formation_energy_eV_per_atom": -1.189, "structure_is_by_analogy": true}, {"formula": "Ni", "share_of_atoms": 0.083}], "energy_above_that_mixture_meV_per_atom": 39}, "notes_on_the_results": {"notes": ["Through its 8 S, Ba shares faces with 2 Ba, edges with 4 Ba, 3 Ni and 6 Ti, and corners with 4 Ni and 4 Ti. Through its 4 S, Ni shares edges with 3 Ba and 4 Ti, and corners with 4 Ba and 2 Ni (Ni–S–Ni 112°). Through its 6 S, Ti shares edges with 6 Ba, 4 Ni and 2 Ti, and corners with 4 Ba and 2 Ti (Ti–S–Ti 142°).", "The formation energy is relative to bcc Ba, ferromagnetic fcc Ni, ω-Ti (lower in r²SCAN than its usual form) and orthorhombic S₈.", "The magnetic order is undecided, since the lowest states are too close to rank with confidence. DFT often gives a metal weak moments that the real one lacks, so this one's may not be real.", "It has no gap, as the valence and conduction bands overlap, by at least 0.27 eV."]}, "run_times": {"relaxation_and_ground_state": ["The learned potential PET-OMat, first guess at the structure, which DFT may not use (12 atoms): 9 s on 4 vCPUs (AMD EPYC).", "r²SCAN single point, 2 runs (12 atoms): 15 s (40 k-points, spin-polarised) and 18 s (270 k-points, light settings) on 4 vCPUs (AMD EPYC).", "r²SCAN single point, 10 runs: from 11 s (12 atoms, 240 k-points, spin-polarised, light settings) to 30 s (24 atoms, 120 k-points, spin-polarised, light settings) on 16 vCPUs (AMD EPYC), summing to 3.2 min.", "r²SCAN relaxation (12 atoms, 160 k-points, spin-polarised, 5 steps): 23 s on 16 vCPUs (AMD EPYC).", "r²SCAN single point with band energies, 3 runs (12 atoms, 432 k-points, spin-polarised): from 17 s (bands at 18 k-points) to 33 s (bands at 168 k-points) on 16 vCPUs (AMD EPYC), summing to 75 s.", "Together these used 80 vCPU-minutes."]}}